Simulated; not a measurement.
{"formula": "Mg5PdPt6", "space_group": "Immm", "property": "relaxed structure and formation energy", "method": {"name": "r²SCAN", "program": "our DFT code", "known_error": "On alloys and other crystals with few anions or none in our tests, it missed measured formation enthalpies by 0.05 eV per atom and volumes by 1.5% on average. Its competing phases and elements may have used any of our builds. Put on one zero, their energies agreed within 0.13 meV per atom in nine of ten, but about one magnetic run in fifty ended in another state."}, "notes": ["A learned potential took the relaxation's first steps, and DFT finished it. No distortion of lower symmetry was looked for, except any that an order of spins or orbitals brings, so the crystal may be unstable against one.", "The values with spin–orbit coupling rest on a further run, with no atom moved. All the others leave it out. In our tests on six compounds, our DFT code and VASP differed by 0.01 eV per atom on average in the coupling's effect on the formation energy.", "The hull is built from a list of measured and predicted phases of these elements, in the same method. Most of those were relaxed by a learned potential and then loosely by DFT, which in a few left the potential's cell as it was.", "In our tests the cohesive energies of 22 transition metals missed by 0.4 eV per atom on average, and a compound carries its elements' errors in proportion.", "The states at the Fermi level are averaged over about 0.1 eV.", "A label such as Mg1 counts that element's sites, in the structure's order.", "The formation energy is relative to hcp Mg, fcc Pd (ferromagnetic in r²SCAN, unlike the real metal; the moments lower that metal by about 10 meV per Pd atom) and fcc Pt.", "Our list of phases has no other structure of this formula, so none was compared."], "values": {"formation_energy_eV_per_atom": -0.798, "energy_above_hull_meV_per_atom": 2, "cohesive_energy_eV_per_atom": 4.69, "band_gap_eV": 0.0, "states_at_fermi_level_per_eV_per_atom": 0.31, "unenhanced_sommerfeld_coefficient_mJ_per_K2_per_mol_of_atoms": 0.74, "density_g_per_cm3": 12.58, "volume_Å3_per_atom": 15.38, "magnetic_order": "none", "formation_energy_with_spin_orbit_eV_per_atom": -0.764, "band_gap_with_spin_orbit_eV": 0.0, "states_at_fermi_level_with_spin_orbit_per_eV_per_atom": 0.32, "dimensions_of_bonding": 3, "is_polar": false, "nearest_neighbours_Å": {"Mg–Pt": 2.68, "Mg–Pd": 2.77}, "neighbours": {"Mg1": "8 Pt (4 at 2.68 and 4 at 2.73 Å) and 4 Mg at 2.92 Å [cuboctahedron]", "Mg2": "8 Pt (2 at 2.71, 4 at 2.80 and 2 at 2.84 Å), 2 Pd at 2.77 Å and 2 Mg at 2.96 Å [cuboctahedron]", "Mg3": "8 Pt (4 at 2.72, 2 at 2.73 and 2 at 2.74 Å) and 4 Mg (2 at 2.92 and 2 at 2.96 Å) [cuboctahedron]", "Pd": "4 Mg at 2.77 Å and 8 Pt (4 at 2.80 and 4 at 2.83 Å) [cuboctahedron]", "Pt1": "6 Mg (2 at 2.68, 2 at 2.71 and 2 at 2.73 Å), 2 Pd at 2.83 Å and 4 Pt at 2.89 Å [cuboctahedron]", "Pt2": "7 Mg at 2.72 to 2.84 Å, 1 Pd at 2.80 Å and 4 Pt (2 at 2.87 and 2 at 2.89 Å) [cuboctahedron]"}, "lowest_mixture_of_other_formulas": [{"formula": "MgPt", "space_group": "P4/mmm", "share_of_atoms": 0.625, "formation_energy_eV_per_atom": -0.912, "structure_is_by_analogy": true}, {"formula": "MgPt3", "space_group": "Pm-3m", "share_of_atoms": 0.25, "formation_energy_eV_per_atom": -0.625, "structure_is_from": "the Materials Project"}, {"formula": "MgPd2", "space_group": "Pnma", "share_of_atoms": 0.125, "formation_energy_eV_per_atom": -0.587, "structure_is_from": "the Materials Project"}], "energy_above_that_mixture_meV_per_atom": 2}, "structure": {"cell": {"a": 4.076, "b": 7.415, "c": 12.212}, "sites": [["Mg", "2a", 0, 0, 0], ["Mg", "4i", 0, 0, 0.3468], ["Mg", "4j", 0.5, 0, 0.1716], ["Pd", "2d", 0.5, 0, 0.5], ["Pt", "4h", 0, 0.2649, 0.5], ["Pt", "8l", 0, 0.2429, 0.1675]], "relaxed_in": "r²SCAN", "before_relaxation": {"source": "a calculated one from the Alexandria database", "space_group": "Immm", "cell": {"a": 4.111, "b": 7.462, "c": 12.339}, "sites": [["Mg", "2a", 0, 0, 0], ["Mg", "4i", 0, 0, 0.3469], ["Mg", "4j", 0.5, 0, 0.1716], ["Pd", "2d", 0.5, 0, 0.5], ["Pt", "4h", 0, 0.265, 0.5], ["Pt", "8l", 0, 0.2428, 0.1677]]}}, "notes_on_the_results": {"notes": ["The relaxed crystal is itself among the listed phases, one from Alexandria.", "No lower state came from starting with parallel or opposed spins."]}, "run_times": {"relaxation_and_ground_state": ["The learned potential PET-MAD, first guess at the structure, which DFT may not use (12 atoms): 12 s on 4 vCPUs (Intel Xeon).", "Our DFT code, r²SCAN single point, 8 runs (12 atoms): from 10 s (48 k-points, spin-polarised) to 31 s (480 k-points) on 4 vCPUs (AMD EPYC), summing to 2.6 min.", "Our DFT code, r²SCAN single point, 4 runs (24 atoms, spin-polarised, light settings): from 15 s (96 k-points) to 26 s (144 k-points) on 16 vCPUs (AMD EPYC), summing to 75 s.", "Our DFT code, r²SCAN relaxation (12 atoms, 225 k-points, 6 steps): 15 s on 16 vCPUs (AMD EPYC).", "Our DFT code, r²SCAN single point with band energies (12 atoms, 240 k-points, bands at 192 k-points): 18 s on 16 vCPUs (AMD EPYC).", "Our DFT code, r²SCAN single point with density of states (12 atoms, 135 k-points, 1,080-point k-mesh for the density of states): 12 s on 16 vCPUs (AMD EPYC).", "Our DFT code, r²SCAN+SOC single point with density of states (12 atoms, 135 k-points, 1,080-point k-mesh for the density of states): 37 s on 16 vCPUs (AMD EPYC).", "Together these used 53 vCPU-minutes."]}}